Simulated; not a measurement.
{"formula": "BaRh", "space_group": "Cmcm", "property": "optical response and colour of a metal", "method": {"name": "r²SCAN", "program": "dft", "known_error": "In our tests on 21 metals, its reflectance near 633 nm missed the measured one by 4 percentage points in the median, but by 19 to 28 in copper, TiN and AuAl₂, and in an earlier test by 38 in VN."}, "notes": ["The spectrum is that of independent particles, without local fields or spin–orbit coupling. The free electrons' damping isn't calculated, but taken as 0.1 eV. The transitions between bands are smeared by 0.1 eV, and their lifetimes, which would smooth peaks and dips, are left out.", "A reflectance is a flat surface's at normal incidence, and the colour is that of its mirror reflection in daylight. They and ε are means over polarisations. The film is free-standing and has that mean ε, and the sunlight is AM1.5G. The sphere is far smaller than the wavelength, and a value for a range is a mean over photon energy.", "The lowest plasmon is taken as the first energy at which ε₁ rises through zero with an ε₂ under 2, or under 5 if that zero is sharp. The strongest peak of energy loss can lie far higher. Over 8 eV ε₁ often grazes zero, so the plasmon can be many eV wide, and another zero could have counted. Its energy hasn't been tested against measurement."], "values": {"unscreened_plasma_energy_of_free_electrons_eV": 3.05, "least_unscreened_plasma_energy_over_polarisations_eV": 2.0, "polarisation_of_plasmon_and_onset": "along c", "lowest_plasmon_eV": 8.15, "interband_onset_eV": null, "reflectance_percent": {"450 nm": 50, "550 nm": 49, "633 nm": 48, "650 nm": 48}, "permittivity_at_633_nm": {"ε1": 6.7, "ε2": 18}, "interband_ε2": {"0.5 eV": 19, "0.75 eV": 9.9, "1 eV": 7.9, "1.25 eV": 11, "1.5 eV": 15, "2 eV": 19, "3 eV": 12, "5 eV": 4.0}, "colour_CIELAB": {"L*": 75, "a*": 1, "b*": -1, "C*": 1}, "sunlight_absorbed_by_an_opaque_piece_percent": 53, "daylight_through_a_10_nm_film_percent": 28, "width_of_hyperbolic_range_eV": 0.2, "absorption_of_a_small_sphere_in_water_um2_per_um3": {"400 to 700 nm": 13, "700 to 1350 nm": 4.3}, "mean_interband_ε2_from_800_to_2500_nm": 12}, "structure": {"cell": {"a": 4.876, "b": 10.713, "c": 4.66}, "sites": [["Ba", "4c", 0, 0.1461, 0.25], ["Rh", "4c", 0, 0.4655, 0.25]], "relaxed_in": "r²SCAN", "starting_structure": "a calculated one, made by putting other elements into a structure from the Materials Project or the Crystallography Open Database and relaxing it with the learned potential PET-OMat"}, "ground_state": {"method": "r²SCAN", "program": "dft", "energy_above_hull_meV_per_atom": 6, "magnetic_order": "none"}, "notes_on_the_results": {"notes": ["The free electrons' plasma energy is 3.05 eV (2.3 along a, 2.0 along b and 4.3 along c). The plasmon is given for light polarised along c, where the crystal conducts best. That polarisation's ε₁ first rises through zero at 1.08 eV, but with an ε₂ of 15 that is too damped to count as a plasmon. The lowest zero that is sharp, or has little loss, is the plasmon at 8.15 eV.", "Up to 8 eV, the mean ε₂ of the transitions between bands has a local peak of 19 at 2.0 eV. For light polarised along c, the ε₂ of the transitions between bands is already over 1 at 0.3 eV, the lowest energy that is looked at, so no onset is given. A clear window, in which it stays under 1 just above the plasmon, is looked for only where the plasmon lies under 5 eV.", "At 633 nm, by axis, ε is 8.9 + 15i along a, 13 + 14i along b and −1.6 + 27i along c. Depending on the polarisation, it reflects 44% along a, 42% along b and 59% along c, a contrast of 17 points.", "The absorption of a small sphere of it in water has no strong, clear peak between 0.5 and 5 eV, but rises to 113 μm² per μm³ by 5 eV. The sphere's plasmon needs ε₁ near −3.5 and a small ε₂.", "From 0.68 eV to 0.88 eV the crystal is hyperbolic: ε₁ is negative for one polarisation and positive for another, and in both larger in size than ε₂. The loss matters least at 0.76 eV, where ε is 7.3 + 5.4i along a, 7.5 + 4.0i along b and −32 + 25i along c. Its lower end is set by the positive ε₁, and just beyond it ε is 5.0 + 5.3i along b. Its upper end is set by the negative ε₁, and just beyond it ε is −16 + 16i along c.", "The remaining notes are on the crystal's structure and ground state.", "The crystal lies 6 meV per atom above another structure of this formula, one from Alexandria in space group R-3m."]}, "run_times": {"this_property": ["r²SCAN single point with independent-particle optics (4 atoms, 504 k-points, 252-point k-mesh for the optics, 82 bands, k·p interpolation between the k-points): 55 s on 4 vCPUs (Intel Xeon)."]}}